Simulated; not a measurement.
{"formula": "C3H8ON2", "space_group": "P2_12_12", "property": "Bader charges", "method": {"name": "r²SCAN+rVV10, with Bader's analysis of the density", "program": "our DFT code", "known_error": "In our tests on over 100 crystals, our DFT code's and VASP's mean charges of an element differed by 0.01 e in the median, and by about 0.3 e at most, in perchlorates, where our DFT code's match a calculation with all the electrons."}, "notes": ["Sites are numbered by element in the order of the structure's list, and are given only where an element's atoms differ by 0.05 e or more.", "A Bader charge is not an oxidation state: in a salt it's usually smaller, and in an alloy it also counts how the atoms share the space.", "Our own script averages the atoms' charges, and gives any maximum of the density on a bond between two like atoms of a non-metal or metalloid to those atoms.", "The remaining notes are on the crystal's structure and ground state.", "In a crystal of molecules, the gap in r²SCAN+rVV10 was typically 35 to 45% narrower than by G₀W₀ in our tests."], "values": {"mean_charges_e": {"C": 0.91, "H": 0.15, "O": -1.3, "N": -1.31}, "charges_of_unlike_sites_e": {"C1": 1.99, "C2": 0.38, "H1": 0.04, "H2": 0.04, "H3": 0.49, "H4": 0.02}, "mean_basin_volumes_Å3": {"C": 7.2, "H": 5.7, "O": 16.8, "N": 14.0}}, "structure": {"cell": {"a": 4.675, "b": 10.575, "c": 4.539}, "sites": [["C", "2a", 0, 0, 0.2132], ["C", "4c", 0.1179, 0.6573, 0.7703], ["H", "4c", -0.0499, 0.6796, 0.612], ["H", "4c", 0.0198, 0.6085, 0.9566], ["H", "4c", 0.1628, 0.0712, 0.5939], ["H", "4c", 0.209, 0.7463, 0.8501], ["O", "2a", 0, 0, 0.9377], ["N", "4c", 0.1733, 0.077, 0.3707]], "relaxed_in": "r²SCAN+rVV10", "starting_structure": "a measured one from the Crystallography Open Database"}, "ground_state": {"method": "r²SCAN+rVV10", "program": "our DFT code", "energy_above_hull_meV_per_atom": 93, "magnetic_order": "none"}, "notes_on_the_results": {"notes": ["The remaining notes are on the crystal's structure and ground state.", "Its volume ends 8% smaller than in the measured structure from which it began. The calculation leaves out thermal and zero-point expansion.", "Another structure of this formula, one from the Materials Project in space group P2_1/c, made of separate C₃H₈ON₂ molecules whose atoms are bonded differently, lies 6 meV per atom below the crystal."]}, "run_times": {"this_property": ["Our DFT code, r²SCAN+rVV10 single point with Bader charges (28 atoms, 168 k-points): 16 s on 16 vCPUs (Intel Xeon)."]}}